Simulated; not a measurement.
{"property": "segregation of a dopant, solute or vacancy to a planar fault", "host": "Ru", "host_structure": "fcc", "fault": "coherent twin boundary on (1 1 1)", "guest": "Mo on a site of Ru", "series": ["Guests on sites of Ru at the coherent twin boundary on (1 1 1) in fcc Ru"], "definition": "A segregation energy is that of the cell with the guest at a site, less that with it at the reference, 8.7 Å from the fault's middle. A negative one means that the fault binds the guest.", "method": "r²SCAN, with plane waves and PAW, in a fixed periodic cell of 192 sites, in which the faults lie 17 Å apart and the guest 9.3 Å from its images. The learned potential PET-MAD, which knows no charge, relaxed 15 starts, with the guest or its neighbours pushed off each site. r²SCAN relaxed every atom, from each ideal site, keeping each start's symmetry. The plane waves faded out smoothly about a cutoff of 450 eV, with Gaussian smearing of 0.2 eV, and energies are taken to zero width. It was relaxed on 4×4×1 k-points, and its energy is on 7×7×2. The DFT code's search for lower electronic states ran on each final structure, on the coarser mesh, and included magnetic ones. PBEsol and RPBE repeated the main sites as single points on r²SCAN's structures, at 360 and 360 eV. The structures were scaled by 0.996 for PBEsol and 1.012 for RPBE, which brings the pure host to that functional's own volume. There is no spin–orbit coupling, and no vibration or temperature. Neighbours are listed out to 3.27 Å, or to 1.22 times the nearest one's distance if that is more.", "known_errors": "No segregation energy has been checked directly. The changes that they imply in an intrinsic fault's energy missed their check against four measured alloys of Cu and Ag, with 5 to 10% of solute: all fell, as measured, but the median error was 75% (8 mJ/m²), and the three of Cu fell too far. Wider or longer cells, or denser k-meshes, moved the energies of ten substitutional solutes in nonmagnetic elemental metals by 0.005 eV (5%) on average, and at most by 0.02. Larger cells weren't tried in compounds. A search with three times the starts and no symmetry changed one of 13 cases drawn at random, none of them an interstitial, by over 0.01 eV. That was Ni in TiN, by 0.06, which can leave its site in several directions. A metal's expansion is an estimate, corrected by the finer mesh's stress and a guessed stiffness, and can differ by 0.05 Å from its relaxed structure's.", "doubts": ["Some of these results are doubtful; see the notes after them."], "segregation_energy_on_the_site_nearest_the_fault's_middle_eV": {"r2SCAN": -0.067, "PBEsol": -0.06, "RPBE": -0.068}, "agreement": "The methods agree on the sign. They span 0.008, or 12% of their mean size.", "sites": [{"height_ang": 0.0, "segregation_energy_eV": {"r2SCAN": -0.067, "PBEsol": -0.06, "RPBE": -0.068}, "r2SCAN": {"without_the_guest": {"stacking": "hexagonal", "neighbours_ang": "6 Ru at 2.638, 6 Ru at 2.677", "bader_charge_e": 0.01}, "neighbours_ang": "6 Ru at 2.654, 6 Ru at 2.684", "move_off_the_site_ang": 0.0, "bader_charge_e": 0.86, "segregation_on_the_coarser_mesh_eV": -0.07}}, {"height_ang": -2.14, "segregation_energy_eV": {"r2SCAN": -0.065, "PBEsol": -0.061, "RPBE": -0.059}, "r2SCAN": {"without_the_guest": {"stacking": "cubic", "neighbours_ang": "3 Ru at 2.638, 6 Ru at 2.677, 3 Ru at 2.709", "bader_charge_e": 0.0}, "neighbours_ang": "3 Ru at 2.643, 6 Ru at 2.691, 3 Ru at 2.727", "move_off_the_site_ang": 0.0, "bader_charge_e": 0.84, "segregation_on_the_coarser_mesh_eV": -0.068}}, {"height_ang": -4.36, "segregation_energy_eV": {"r2SCAN": -0.031}, "r2SCAN": {"without_the_guest": {"stacking": "cubic", "neighbours_ang": "3 Ru at 2.661, 6 Ru at 2.677, 3 Ru at 2.709", "bader_charge_e": -0.01}, "neighbours_ang": "3 Ru at 2.671, 6 Ru at 2.685, 3 Ru at 2.734", "move_off_the_site_ang": 0.01, "bader_charge_e": 0.83, "segregation_on_the_coarser_mesh_eV": -0.034}}, {"height_ang": -6.53, "segregation_energy_eV": {"r2SCAN": -0.023}, "r2SCAN": {"without_the_guest": {"stacking": "cubic", "neighbours_ang": "3 Ru at 2.661, 6 Ru at 2.677, 3 Ru at 2.682", "bader_charge_e": 0.01}, "neighbours_ang": "3 Ru at 2.671, 6 Ru at 2.688, 3 Ru at 2.699", "move_off_the_site_ang": 0.01, "bader_charge_e": 0.85, "segregation_on_the_coarser_mesh_eV": -0.023}}, {"height_ang": -8.72, "role": "the reference", "stands_at_eV": 0.0, "r2SCAN": {"without_the_guest": {"stacking": "cubic", "neighbours_ang": "6 Ru at 2.677, 6 Ru at 2.682", "bader_charge_e": 0.0}, "neighbours_ang": "6 Ru at 2.687, 6 Ru at 2.696", "move_off_the_site_ang": 0.0, "bader_charge_e": 0.84}}], "change_in_the_fault's_energy_for_each_percent_of_those_sites_mJ_per_m2": {"about": "It's an estimate for dilute guests spread at random, with no segregation. One part sums the energies on the 5 atomic planes of Ru nearest the fault, and is uncertain by about 3.0, from the reference alone. The other is from the fault's own stress, as each per cent changes the lattice by +0.05%, taken as alike along all axes.", "r2SCAN": -8.6, "its_parts": {"from_the_sites": -6.7, "from_the_lattice": -1.9}}, "relaxation_volume_at_the_reference_from_the_cell's_pressure_r2SCAN_ang3": 2.0, "clean_fault_r2SCAN": {"energy_mJ_per_m2": -252, "expansion_along_the_normal_ang": -0.04, "volume_for_each_site_ang3": 13.53}, "perfect_crystal_r2SCAN": {"space_group": "Fm-3m (225)", "unstrained_cell_to_which_the_indices_refer": {"a_ang": 3.786, "b_ang": 3.786, "c_ang": 3.786, "alpha": 90.0, "beta": 90.0, "gamma": 90.0}, "bulk_modulus_at_fixed_shape_and_sites_GPa": 332}, "structures_r2SCAN": {"about": "The atoms are those nearest the guest, in Å from it, with z along the fault's normal.", "cell_ang": [[8.031, -4.636, 0.0], [0.0, 9.273, 0.0], [0.0, 0.0, 34.883]], "at_a_height_of_0.0_ang": ["Mo 0.000 0.000 0.000", "Ru -1.348 0.778 -2.150", "Ru -1.348 0.778 2.150", "Ru 0.000 -1.557 -2.150", "Ru 0.000 -1.557 2.150", "Ru 1.348 0.778 -2.150", "Ru 1.348 0.778 2.150", "Ru 1.338 2.327 0.000", "Ru 2.684 -0.005 0.000", "Ru -1.346 -2.322 0.000", "Ru 1.346 -2.322 0.000", "Ru -2.684 -0.005 0.000", "Ru -1.338 2.327 0.000", "Ru -2.670 -1.542 -2.138", "Ru -2.670 -1.542 2.138", "Ru 2.670 -1.542 -2.138", "Ru 2.670 -1.542 2.138", "Ru 0.000 3.083 -2.138", "Ru 0.000 3.083 2.138", "Ru -2.681 3.092 -2.137", "Ru -2.681 3.092 2.137", "Ru 1.337 -3.867 -2.137", "Ru 1.337 -3.867 2.137", "Ru -1.335 -0.771 -4.367", "Ru -1.335 -0.771 4.367", "Ru 0.000 1.542 -4.367", "Ru 0.000 1.542 4.367", "Ru 1.335 -0.771 -4.367", "Ru 1.335 -0.771 4.367", "Ru -4.015 -2.318 0.000"], "at_the_reference": ["Mo 0.000 0.000 0.000", "Ru 1.343 2.327 0.000", "Ru 2.687 0.000 0.000", "Ru -1.343 -2.327 0.000", "Ru 1.343 -2.327 0.000", "Ru -2.687 0.000 0.000", "Ru -1.343 2.327 0.000", "Ru 1.344 0.776 -2.205", "Ru -1.344 -0.776 2.205", "Ru 1.344 -0.776 2.205", "Ru 0.000 -1.552 -2.205", "Ru 0.000 1.552 2.205", "Ru -1.344 0.776 -2.205", "Ru 2.672 1.543 2.190", "Ru -2.672 -1.543 -2.190", "Ru 0.000 -3.085 2.190", "Ru 2.672 -1.543 -2.190", "Ru -2.672 1.543 2.190", "Ru 0.000 3.085 -2.190", "Ru 1.336 0.772 4.365", "Ru -1.336 -0.772 -4.365", "Ru 0.000 -1.543 4.365", "Ru 1.336 -0.772 -4.365", "Ru -1.336 0.772 4.365", "Ru 0.000 1.543 -4.365", "Ru 4.015 2.318 0.000", "Ru 0.000 4.636 0.000", "Ru 4.015 -2.318 0.000", "Ru -4.015 -0.775 2.194", "Ru 2.679 3.089 -2.194"]}, "notes_on_the_results": {"doubts": ["The two farthest sites differ by 0.023 eV, or 34% of the largest energy near the fault, so the reference is that uncertain."]}, "run_times": ["r²SCAN relaxation of the perfect crystal, in the DFT code (1 atoms): 14 s on 8 vCPUs (AMD EPYC).", "r²SCAN relaxation of a fault, with single points of it and of the perfect crystal, in the DFT code (16 atoms): 452 s on 16 vCPUs (AMD EPYC).", "a search of a guest's sites and forms on the learned potential PET-MAD (192 atoms): 91 s on 16 vCPUs (AMD EPYC).", "r²SCAN runs of the wide cell without a guest, in the DFT code, 2 runs (192 atoms): 244 to 582 s each on 16 vCPUs (AMD EPYC, Intel Xeon).", "r²SCAN relaxation and single point of a guest at one site, in the DFT code, 5 runs (192 atoms): 1,350 to 4,654 s each on 32 vCPUs (AMD EPYC, AMD EPYC 9755, Intel Xeon).", "PBEsol search for the perfect crystal's volume, in the DFT code (1 atoms): 8 s on 8 vCPUs (AMD EPYC).", "PBEsol single points on r²SCAN's structures, in the DFT code, 3 runs (192 atoms): 707 to 1,537 s each on 16 vCPUs (AMD EPYC, Intel Xeon).", "RPBE search for the perfect crystal's volume, in the DFT code (1 atoms): 7 s on 8 vCPUs (AMD EPYC).", "RPBE single points on r²SCAN's structures, in the DFT code, 3 runs (192 atoms): 990 to 1,786 s each on 16 vCPUs (Intel Xeon, Intel Xeon 6975P-C)."]}